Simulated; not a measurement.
{"formula": "ScCrMnC2", "space_group": "C2/m", "property": "electric field gradients and quadrupole couplings", "method": {"name": "r²SCAN", "program": "dft", "known_error": "In our tests on 74 crystals, none a known magnet or with a U, 83 quadrupole couplings lay typically 10% from the measured ones, but small ones can be far off, and in four salts with nearly degenerate d orbitals Fe's Mössbauer splittings were mostly 1.6 to 3 times too large."}, "notes": ["The gradients are for atoms at rest. Vzz is the tensor's principal value of largest size. A coupling is the size of eQVzz/h, for the isotope's tabulated quadrupole moment Q (Stone, IAEA, INDC(NDS)-0833, 2021). A site's number counts its element's sites in the structure's order.", "The gradients are those of the magnetic state, whose order, uneven filling of the orbitals or slight distortion can give a site a gradient or an asymmetry that the structure's symmetry forbids. Where it makes a site's atoms differ, the largest is given. An NQR line leaves out the hyperfine field of that order, which would split it.", "The remaining notes are on the crystal's structure and ground state.", "r²SCAN puts the magnetic metals Cr, Fe and Co too low in energy beside many of their compounds, so one that has been made can seem unstable, most of all where that element is among its competing phases.", "r²SCAN can give a metal moments that are too large, or that the real one lacks, and can choose the wrong order."], "caution": "Some of these results are doubtful; see the notes after them.", "values": {"sites": {"Sc": {"Vzz_1e21_V_per_m2": 4.68, "asymmetry": 0.08, "Vzz_axis": "towards a neighbouring C", "isotope": "45Sc", "quadrupole_coupling_size_MHz": 24.9, "highest_NQR_line_MHz": 5.33}, "Cr": {"Vzz_1e21_V_per_m2": -5.25, "asymmetry": 0.96, "isotope": "53Cr", "quadrupole_coupling_size_MHz": 19.0, "highest_NQR_line_MHz": 10.9}, "Mn": {"Vzz_1e21_V_per_m2": -4.42, "asymmetry": 0.28, "isotope": "55Mn", "quadrupole_coupling_size_MHz": 35.3, "highest_NQR_line_MHz": 10.4}, "C1": {"Vzz_1e21_V_per_m2": 0.98, "asymmetry": 0.76}, "C2": {"Vzz_1e21_V_per_m2": 1.33, "asymmetry": 0.12}}}, "structure": {"cell": {"a": 11.411, "b": 3.203, "c": 7.81, "beta": 127.57}, "sites": [["Sc", "4i", 0.1934, 0, 0.1179], ["Cr", "4i", 0.3614, 0, 0.5977], ["Mn", "4i", 0.0549, 0, 0.682], ["C", "4i", 0.177, 0, 0.5829], ["C", "4i", 0.4153, 0, 0.1599]], "relaxed_in": "r²SCAN", "starting_structure": "a calculated one from the Alexandria database"}, "ground_state": {"method": "r²SCAN", "program": "dft", "energy_above_hull_meV_per_atom": 104, "magnetic_order": "antiferromagnetic"}, "notes_on_the_results": {"notes": ["At Cr, Mn, C1 and C2, a coarser mesh of k-points may change the gradient by up to a quarter, or by 0.04 × 10²¹ V/m² where it is small.", "Where the asymmetry is near 1, Vzz's sign and axis say little."]}, "run_times": {"this_property": ["r²SCAN single point with electric field gradients, 2 runs (20 atoms, spin-polarised): 76 s (432 k-points) and 2.1 min (900 k-points) on 16 vCPUs (Intel Xeon)."]}}